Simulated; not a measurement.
{"material": "Fm-3m Ac(111) on P6₃/mmc Ru(0001)", "family": "joints between two conductors", "design": {"substrate": "Ru", "film": "Ac", "fit": 1}, "method": "One abrupt interface between two stoichiometric slabs in vacuum, at 0 K, with the film strained to the substrate. Indices are on the axes of each space group's standard setting. Each crystal was relaxed beforehand in r²SCAN+rVV10 in VASP. The learned potential PET-MAD ranked its faces and endings, and with D3 chose the arrangement, and but for magnetic metals and some other magnets set the film's thinning and inner displacements and each slab's far face, which DFT holds as they are. r²SCAN+rVV10 in our DFT code (PAW, 480 eV, dipole correction) relaxed up to 6 Å on each side of the interface, and the same atoms of each slab alone, for up to three pairs of endings. The values are those of the pair with the highest work of separation less the cost of its two cuts, which is the potential's less what the bare slabs gain in DFT.", "check_against_measurements": {"summary": "The works were compared with published values for 30 pairs. The 6 pairs of solid elements, whose values rest on estimated surface energies, were 0.27 J/m² off (root mean square), but the 24 of a metal on a carbide, nitride or boride, mostly measured as liquid drops and then raised by 28% (the median by which the solid metals' calculated surface energies exceed their liquids' measured surface tensions), were 1.3 J/m² too high on average, and their differences hardly beat predicting none (1.15 against 1.26 J/m²). The work functions of 41 faces, nearly all of elements, were 0.31 eV off, and 0.11 eV too low on average. Works between other compounds, and the distance, are unchecked. About a fifth of the library was added after this comparison: most of its magnets, ordered alloys and semimetals, every crystal of over 24 atoms, and those with Pr, Nd or a noble gas.", "properties": {"work of separation": {"bar": "missed, with an error in a change of 1.18 J/m², against a bar of 0.45 and 1.44 for predicting no change", "least_change_taken_as_resolved": "1.45 J/m²"}, "contact potential": {"bar": "missed, with an error in a change of 0.41 eV, against a bar of 0.30 and 0.82 for predicting no change", "least_change_taken_as_resolved": "0.45 eV"}}}, "warnings": ["Nothing tests how far the two crystals would react in time, or whether this interface could be grown. Other faces, endings or oxygen contents can give very different values."], "caution": "Some of these results are doubtful; see the notes after them.", "substrate": {"formula": "Ru", "space_group": "P6_3/mmc", "lattice_lengths_A": [2.699, 2.699, 4.267], "face": "(0001)", "cells_in_the_ending": 1, "outer_planes_before_relaxing": "Ru, Ru at 2.1 Å", "bare_work_function_eV": 5.15}, "film": {"formula": "Ac", "space_group": "Fm-3m", "lattice_lengths_A": [5.657, 5.657, 5.657], "face": "(111)", "cells_in_the_ending": 1, "outer_planes_before_relaxing": "Ac, Ac at 3.3 Å", "note": "The lattice lengths are the unstrained crystal's, and the bare levels the strained film's.", "bare_work_function_eV": 3.14}, "fit": "4 cells of Ac(111) on 9 of Ru(0001), with [1-10] along [11-20], in 56.8 Å² and 70 atoms; the film is strained by +1.2% and +1.2% in the plane and −0.5% along its normal", "values": {"work_of_separation_J_per_m2": 3.31, "shortest_distance_across_A": 2.76, "contact_potential_eV": -2.01}, "standard_errors": {}, "definitions": {"work_of_separation_J_per_m2": "The energy to part the interface into two relaxed slabs, with the film still strained.", "shortest_distance_across_A": "The shortest distance between an atom of the substrate and one of the film.", "contact_potential_eV": "The film's work function less the substrate's, on the bare faces that join."}, "search": ["the learned potential PET-MAD, with D3's dispersion, relaxed 32 placings, and has a work of separation of 3.55 J/m² for this one", "Ru ends, before relaxing and in one cell of its face, in Ru, Ru at 2.1 Å"], "other_endings": [], "bonding": "shortest distance across 2.76 Å (Ac–Ru, the film's atom first); contacts within 1.17 times their covalent radii and 0.7 Å of both atoms' shortest: Ac–Ru 21.1 per nm² at 2.76–3.27 Å", "structure": {"cell_A": [[8.097, 0.0, 0.0], [-4.049, 7.013, 0.0], [0.0, 0.0, 35.84]], "symbols": "Ru Ru Ru Ru Ru Ru Ru Ru Ru Ru Ru Ru Ru Ru Ru Ru Ru Ru Ru Ru Ru Ru Ru Ru Ru Ru Ru Ru Ru Ru Ru Ru Ru Ru Ru Ru Ru Ru Ru Ru Ru Ru Ru Ru Ru Ru Ru Ru Ru Ru Ru Ru Ru Ru Ac Ac Ac Ac Ac Ac Ac Ac Ac Ac Ac Ac Ac Ac Ac Ac", "substrate_atoms": 54, "positions_from_the_learned_potential_A": [[0.0, 1.56, 6.69], [1.35, 0.78, 8.75], [-0.0, 1.56, 10.9], [1.35, 0.78, 13.03], [0.0, 1.53, 15.18], [1.37, 0.78, 17.33], [-1.35, 3.89, 6.69], [0.0, 3.12, 8.75], [-1.35, 3.89, 10.9], [-0.0, 3.11, 13.02], [-1.38, 3.88, 15.1], [0.0, 3.16, 17.16], [-2.7, 6.23, 6.69], [-1.35, 5.45, 8.75], [-2.7, 6.23, 10.9], [-1.36, 5.46, 13.02], [-2.72, 6.25, 15.18], [-1.3, 5.43, 17.15], [2.7, 1.56, 6.69], [4.05, 0.78, 8.75], [2.7, 1.56, 10.9], [4.05, 0.79, 13.01], [2.7, 1.56, 15.18], [4.05, 0.72, 17.25], [1.35, 3.89, 6.69], [2.7, 3.12, 8.75], [1.35, 3.89, 10.9], [2.71, 3.11, 13.01], [1.37, 3.88, 15.09], [2.65, 3.14, 17.26], [0.0, 6.23, 6.69], [1.35, 5.45, 8.75], [-0.0, 6.23, 10.9], [1.36, 5.46, 13.01], [-0.0, 6.26, 15.09], [1.31, 5.43, 17.13], [5.4, 1.56, 6.69], [6.75, 0.78, 8.75], [5.4, 1.56, 10.9], [6.75, 0.78, 13.03], [5.4, 1.56, 15.18], [6.73, 0.78, 17.32], [4.05, 3.89, 6.69], [5.4, 3.12, 8.75], [4.05, 3.89, 10.9], [5.39, 3.11, 13.01], [4.05, 3.89, 15.18], [5.45, 3.14, 17.28], [2.7, 6.23, 6.69], [4.05, 5.45, 8.75], [2.7, 6.23, 10.9], [4.05, 5.45, 13.03], [2.72, 6.25, 15.17], [4.04, 5.44, 17.32], [0.99, 5.2, 29.15], [1.01, 2.85, 26.07], [2.97, 4.01, 22.95], [2.01, 5.81, 19.78], [5.04, 5.2, 29.15], [5.06, 2.85, 26.07], [-1.09, 4.0, 22.92], [-2.13, 5.79, 19.77], [3.02, 1.7, 29.15], [-1.02, 6.36, 26.07], [4.98, 0.5, 22.95], [3.96, 2.25, 19.74], [7.07, 1.7, 29.15], [3.03, 6.36, 26.07], [0.95, 0.51, 22.98], [-0.05, 2.23, 19.77]], "relaxed_positions_A": [[0.0, 1.56, 6.69], [1.35, 0.78, 8.75], [-0.0, 1.56, 10.9], [1.38, 0.76, 13.06], [0.01, 1.53, 15.18], [1.38, 0.77, 17.3], [-1.35, 3.89, 6.69], [0.0, 3.12, 8.75], [-1.35, 3.89, 10.9], [0.02, 3.09, 13.05], [-1.36, 3.88, 15.13], [0.01, 3.13, 17.18], [-2.7, 6.23, 6.69], [-1.35, 5.45, 8.75], [-2.7, 6.23, 10.9], [-1.33, 5.44, 13.05], [-2.7, 6.23, 15.18], [-1.32, 5.43, 17.18], [2.7, 1.56, 6.69], [4.05, 0.78, 8.75], [2.7, 1.56, 10.9], [4.07, 0.77, 13.06], [2.71, 1.56, 15.18], [4.06, 0.73, 17.27], [1.35, 3.89, 6.69], [2.7, 3.12, 8.75], [1.35, 3.89, 10.9], [2.73, 3.1, 13.06], [1.37, 3.88, 15.13], [2.65, 3.14, 17.28], [0.0, 6.23, 6.69], [1.35, 5.45, 8.75], [-0.0, 6.23, 10.9], [1.38, 5.44, 13.05], [0.01, 6.25, 15.13], [1.34, 5.44, 17.18], [5.4, 1.56, 6.69], [6.75, 0.78, 8.75], [5.4, 1.56, 10.9], [6.77, 0.76, 13.06], [5.41, 1.55, 15.18], [6.75, 0.78, 17.3], [4.05, 3.89, 6.69], [5.4, 3.12, 8.75], [4.05, 3.89, 10.9], [5.41, 3.1, 13.06], [4.05, 3.89, 15.18], [5.44, 3.13, 17.26], [2.7, 6.23, 6.69], [4.05, 5.45, 8.75], [2.7, 6.23, 10.9], [4.08, 5.44, 13.06], [2.73, 6.24, 15.18], [4.07, 5.43, 17.31], [0.03, 4.71, 29.41], [0.05, 2.36, 26.33], [2.19, 3.46, 23.09], [2.13, 5.85, 19.82], [4.08, 4.71, 29.41], [4.1, 2.36, 26.33], [-1.86, 3.45, 23.13], [-1.99, 5.84, 19.83], [2.06, 1.21, 29.41], [-1.97, 5.87, 26.33], [4.22, -0.06, 23.12], [4.13, 2.3, 19.8], [6.11, 1.21, 29.41], [2.07, 5.87, 26.33], [0.16, -0.05, 23.13], [0.05, 2.27, 19.82]], "largest_force_eV_per_A": 0.027}, "notes_on_the_results": {"warnings": ["The joined cell has rearranged, moving an atom of Ac in Ac by 2.4 Å, and another search could end elsewhere.", "Alone, the slab of Ac has rearranged, moving an atom of Ac by 2.3 Å, much as in the joined cell. Its bare levels are that slab's, and the work is measured against it."]}, "run_times": ["structure search with the learned potential PET-MAD and D3 (70 atoms): 98 s on 16 vCPUs (AMD EPYC).", "r²SCAN+rVV10 relaxation of a slab in our DFT code, 3 runs (16 to 70 atoms): 124 to 1,795 s each on 16 vCPUs (Intel Xeon).", "r²SCAN+rVV10 single point of a slab in our DFT code, 2 runs (16 to 70 atoms): 96 to 2,018 s each on 16 vCPUs (Intel Xeon).", "r²SCAN+rVV10 relaxation of a slab in our DFT code (54 atoms): 32 s on 16 vCPUs (AMD EPYC).", "r²SCAN+rVV10 single point of a slab in our DFT code (54 atoms): 29 s on 16 vCPUs (AMD EPYC)."]}